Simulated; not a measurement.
{"formula": "SrWO4", "space_group": "I4_1/a", "property": "an error bar on a formation energy", "method": {"name": "BEEF-vdW's ensemble, starting from the crystal as relaxed in r²SCAN", "program": "VASP 6.6.1", "settings": {"compare": "elements"}, "run_in": "BEEF-vdW", "as_run": ["Energies in BEEF-vdW, by VASP. Each spread is one standard deviation over its ensemble of functionals, with the structures and densities held.", "The crystal was relaxed again in BEEF-vdW, without spin, as its ground state had no moments, and its volume grew by 5.9%."], "by_quantity": ["formation energy: BEEF-vdW, with its ensemble's spread"], "in_general": "The crystal, its elements and competing phases are relaxed in BEEF-vdW, a trained functional with an ensemble of variants (Wellendorff et al., 2012). Of our 124 nonmagnetic compounds, 65% had a measured enthalpy within one spread. BEEF-vdW's formation enthalpies were 0.18 eV per atom too shallow for insulators, 0.12 for carbides, nitrides and borides, and about right for intermetallics. The spread misses errors that all variants share, as in NiO. VASP gives the energies, their parts, forces and stresses, and ASE makes the ensemble's members from the parts. Our own scripts step the structures to their minima, take differences between phases, and work out the members' spread and shares."}, "notes": ["Energies in BEEF-vdW, by VASP. Each spread is one standard deviation over its ensemble of functionals, with the structures and densities held.", "It wasn't set against any competing phase."], "structure": {"origin_choice": 2, "cell": {"a": 5.431, "c": 11.93}, "sites": [["Sr", "4a", 0, 0.25, 0.125], ["W", "4b", 0, 0.25, 0.625], ["O", "16f", 0.1411, 0.015, 0.7076]], "relaxed_in": "r²SCAN", "starting_structure": "a calculated one from the Materials Project"}, "values": {"formation_energy_in_BEEF-vdW_in_eV_per_atom": -2.746, "spread_of_the_formation_energy_over_BEEF-vdW's_ensemble_in_eV_per_atom": 0.262}, "notes_on_the_results": {"notes": ["The crystal was relaxed again in BEEF-vdW, without spin, as its ground state had no moments, and its volume grew by 5.9%.", "Formation energy: −2.746 eV per atom, with a spread of 0.262, from fcc Sr (space group Fm-3m), bcc W (space group Im-3m) and O₂ molecules."], "on_the_method": {"uncertainty_of_the_calculation": {"formation energy": "0.26 eV per atom"}}}, "run_times": {"this_calculation": ["VASP, BEEF-vdW single point, 2 runs (12 atoms): 45 s (32 k-points, light settings) and 2.1 min (128 k-points) on 16 vCPUs.", "The learned potential PET-OMat, finite-difference Hessian to precondition DFT's relaxation (12 atoms): 12 s on 4 vCPUs (Intel Xeon).", "VASP, BEEF-vdW relaxation (12 atoms, 32 k-points, 4 steps): 2.5 min on 16 vCPUs (Intel Xeon).", "VASP, BEEF-vdW single point with its error ensemble, 4 runs: from 16 s (1 atom, 2,000 k-points) to 4.4 min (2 atoms, 1 k-point, spin-polarised) on 16 vCPUs (AMD EPYC), summing to 7.2 min.", "Together these used 3.4 vCPU-hours."]}}